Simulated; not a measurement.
{"formula": "C9H8ClCoN3O3", "space_group": "Cc", "property": "Bader charges", "method": {"name": "r²SCAN+rVV10, with Bader's analysis of the density", "program": "our DFT code", "known_error": "In our tests on over 100 crystals, our DFT code's and VASP's mean charges of an element differed by 0.01 e in the median, and by about 0.3 e at most, in perchlorates, where our DFT code's match a calculation with all the electrons."}, "notes": ["Sites are numbered by element in the order of the structure's list, and are given only where an element's atoms differ by 0.05 e or more.", "A Bader charge is not an oxidation state: in a salt it's usually smaller, and in an alloy it also counts how the atoms share the space.", "Our own script averages the atoms' charges, and gives any maximum of the density on a bond between two like atoms of a non-metal or metalloid to those atoms.", "The remaining notes are on the crystal's structure and ground state.", "Without a U, the gap in r²SCAN+rVV10 of a compound with moments on an open d shell can be several times too narrow.", "r²SCAN+rVV10 can choose the wrong magnetic order, or give one to a crystal that really has none."], "caution": "The crystal's structure or ground state is in some doubt; see the notes after the results.", "values": {"mean_charges_e": {"Co": 1.4, "C": 0.41, "O": -1.25, "N": -0.96, "H": 0.28, "Cl": -0.73}, "charges_of_unlike_sites_e": {"C1": -0.01, "C2": 0.54, "C3": 0.5, "C4": -0.02, "C5": 1.76, "C6": 0.53, "C7": 0.0, "C8": -0.02, "C9": 0.43, "N1": -1.32, "N2": -0.82, "N3": -0.73, "H1": 0.11, "H2": 0.62, "H3": 0.09, "H4": 0.62, "H5": 0.52, "H6": 0.11, "H7": 0.1, "H8": 0.07}, "mean_basin_volumes_Å3": {"Co": 9.4, "C": 9.3, "O": 16.2, "N": 12.3, "H": 5.0, "Cl": 32.9}}, "structure": {"cell": {"a": 8.592, "b": 19.261, "c": 6.638, "beta": 97.97}, "sites": [["Co", "4a", -0.0015, 0.2045, 0.0092], ["C", "4a", 0.0356, 0.4174, 0.1281], ["C", "4a", 0.0395, 0.0456, 0.9875], ["C", "4a", 0.0685, 0.3466, 0.1296], ["C", "4a", 0.1201, 0.0169, 0.4918], ["C", "4a", 0.205, 0.3065, 0.2238], ["C", "4a", 0.268, 0.1088, 0.0041], ["C", "4a", 0.2839, 0.0155, 0.5094], ["C", "4a", 0.3577, 0.0493, 0.0157], ["C", "4a", 0.3815, 0.0772, 0.5337], ["O", "4a", 0.0946, 0.2294, 0.739], ["O", "4a", 0.2002, 0.2417, 0.1903], ["O", "4a", 0.3113, 0.3387, 0.3346], ["N", "4a", 0.111, 0.1075, 0.9944], ["N", "4a", 0.3331, 0.1428, 0.4825], ["N", "4a", 0.4456, 0.1893, 0.5376], ["H", "4a", 0.0551, 0.0653, 0.4863], ["H", "4a", 0.0342, 0.2218, 0.6052], ["H", "4a", 0.1111, 0.4584, 0.1946], ["H", "4a", 0.1731, 0.2656, 0.7331], ["H", "4a", 0.232, 0.1598, 0.3988], ["H", "4a", 0.3218, 0.1597, 0.0062], ["H", "4a", 0.4127, 0.4528, 0.4798], ["H", "4a", 0.4841, 0.0536, 0.0279], ["Cl", "4a", 0.3958, 0.3261, 0.8208]], "relaxed_in": "r²SCAN+rVV10", "starting_structure": "a measured one from the Crystallography Open Database"}, "ground_state": {"method": "r²SCAN+rVV10", "program": "our DFT code", "energy_above_hull_meV_per_atom": 202, "magnetic_order": "ferromagnetic", "kind_of_order_is_decided_in_this_method": false}, "notes_on_the_results": {"notes": ["The basins leave out 8% of the cell, where the density is under 0.001 electrons per bohr³.", "The remaining notes are on the crystal's structure and ground state.", "The magnetic order is undecided, since the lowest states are too close to rank with confidence.", "The gap depends on the order: in r²SCAN+rVV10 and on the same k-points, another state, with opposed spins and no net moment, has a gap that is 0.07 eV wider."]}, "run_times": {"this_property": ["Our DFT code, r²SCAN+rVV10 single point with Bader charges (50 atoms, 80 k-points, spin-polarised): 3.7 min on 16 vCPUs (AMD EPYC)."]}}